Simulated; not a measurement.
{"formula": "MgHgS2", "space_group": "P3m1", "property": "effective masses", "method": {"name": "r²SCAN without spin–orbit coupling or phonons, as the bare bands' conductivity masses, averaged over each edge's carriers at 300 K", "program": "The DFT code and BoltzTraP2 26.3.1", "known_error": "In our tests against HSE06 with spin–orbit coupling, r²SCAN's mean masses were 8% off for the electrons of 12 semiconductors and 13% off for the holes of nine, which were mostly too light."}, "notes": ["A carrier's mass is the harmonic mean over directions.", "The distance to the next band is the least at one k-point, among the states within 0.1 eV of the edge.", "Spin–orbit coupling on its heavy atoms can change the masses markedly.", "Spin–orbit coupling splits a degenerate valence top, and can make the holes' density-of-states mass lighter."], "caution": "The crystal's structure or ground state is in some doubt; see the notes after the results.", "values": {"electron_mass_mₑ": 0.16, "electron_masses_by_direction_mₑ": {"in the ab plane": 0.15, "along c": 0.2}, "electron_density_of_states_mass_mₑ": 0.16, "effective_density_of_conduction_states_at_300_K_per_cm3": 1.6e+18, "conduction_bottom_at": "Γ", "distance_to_the_next_conduction_band_eV": 2.54, "hole_mass_mₑ": 1.0, "hole_masses_by_direction_mₑ": {"in the ab plane": 0.75, "along c": 4.7}, "hole_density_of_states_mass_mₑ": 2.1, "effective_density_of_valence_states_at_300_K_per_cm3": 7.4e+19, "valence_top_at": "Γ", "distance_to_the_next_valence_band_eV": 0.0}, "structure": {"cell": {"a": 4.109, "c": 6.657}, "sites": [["Mg", "1a", 0, 0, 0], ["Hg", "1b", "1/3", "2/3", 0.489], ["S", "1a", 0, 0, 0.6307], ["S", "1b", "1/3", "2/3", 0.1045]], "relaxed_in": "r²SCAN", "starting_structure": "a calculated one from the Open Quantum Materials Database"}, "ground_state": {"method": "r²SCAN", "program": "dft", "energy_above_hull_meV_per_atom": 40, "magnetic_order": "none"}, "notes_on_the_results": {"notes": ["Two bands meet at the valence top.", "The remaining notes are on the crystal's structure and ground state.", "Another structure of this formula, one from Alexandria in space group Pna2_1, lies 5 meV per atom below the crystal.", "Without spin–orbit coupling, a narrow gap in r²SCAN of a compound of Sb, Te, Hg or Tl can be too wide as well as too narrow."]}, "run_times": {"this_property": ["r²SCAN single point with band energies, 6 runs (4 atoms, 144 k-points): from 4 s (bands at 53 k-points) to 15 s (bands at 320 k-points) on 4 vCPUs (AMD EPYC), summing to 50 s.", "BoltzTraP2, band interpolation and Boltzmann transport (4 atoms, 4 bands, 314 irreducible k-points): 65 s on 4 vCPUs (AMD EPYC).", "Together these used 7.7 vCPU-minutes."]}}